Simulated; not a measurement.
{"formula": "BaSnP2", "space_group": "I-42d", "property": "orbital make-up of the electronic states", "method": {"name": "r²SCAN+rVV10, with Löwdin's projections of the states", "program": "our DFT code", "known_error": "In our tests on 61 crystals, our DFT code and VASP agreed within 0.05 eV on a centre and 1 point on a share nine times in ten, but another choice of orbitals often changes a share by 10 to 60% of itself, and typically moves a centre by 0.1 eV, or by 0.3 for an early metal's d and 0.7 for a metal's p."}, "notes": ["Our DFT code projects the states on free atoms' orbitals, made orthogonal by Löwdin's method, and our own script averages over energy, so counts and shares are approximate.", "A shell's centre is the mean energy of the middle 80% of its filled states, over all its element's atoms, and its marks are the means around their 10% and 90% points. Its count includes its share of the bonds, so a formally empty shell has one too.", "Energies are from the valence-band top, and states are counted down to −17 eV. A shell may have gaps between its marks, so its centre is a mean and needn't be a level. Weight in a distant band can pull a mark far out, and the centre too.", "The shares of the highest filled and the lowest empty state are means over any states that are degenerate with them. Those within 0.3 eV can differ, since a flatter band nearby can outweigh that state.", "The rest of the states lies in shells that aren't named, such as most elements' outer s, or in no orbital, as between the atoms. Most metals' empty p shells aren't projected on, so their neighbours' counts and shares take in part of that weight.", "The empty d shell of Ba is projected on for the shares, and not for the counts.", "The d shell of Ba is wide enough to take in part of the neighbours' states, so its weight in the filled states can be too high.", "These states are calculated without spin–orbit coupling, which would split Ba 5p and Sn 5p."], "caution": "The crystal's structure or ground state is in some doubt; see the notes after the results.", "structure": {"cell": {"a": 7.451, "c": 8.282}, "sites": [["Ba", "4a", 0, 0, 0], ["Sn", "4b", 0, 0, 0.5], ["P", "8d", 0.3235, 0.25, 0.125]], "relaxed_in": "r²SCAN+rVV10", "starting_structure": "a calculated one from the Alexandria database"}, "values": {"filled_shells": {"Ba 5p": {"electrons_per_atom": 6.0, "centre_eV": -13.76, "lower_mark_eV": -14.0, "upper_mark_eV": -13.1}, "Sn 5s": {"electrons_per_atom": 1.2, "centre_eV": -8.76, "lower_mark_eV": -11.9, "upper_mark_eV": -5.1}, "Sn 5p": {"electrons_per_atom": 2.3, "centre_eV": null, "lower_mark_eV": null, "upper_mark_eV": -2.1}, "P 3p": {"electrons_per_atom": 4.2, "centre_eV": -2.46, "lower_mark_eV": -5.7, "upper_mark_eV": -1.1}}, "shares_within_0.3_eV_of_the_valence_band_top_percent": {"P 3p": 92, "Ba 5d": 2, "Sn 5p": 1, "the rest": 4}, "shares_within_0.3_eV_of_the_conduction_band_bottom_percent": {"Ba 5d": 40, "P 3p": 24, "Sn 5s": 18, "Sn 5p": 6, "the rest": 13}, "shares_of_the_highest_filled_state_percent": {"P 3p": 96, "Ba 5d": 2, "the rest": 2}, "shares_of_the_lowest_empty_state_percent": {"Ba 5d": 43, "Sn 5s": 27, "P 3p": 16, "Sn 5p": 3, "the rest": 11}}, "ground_state": {"method": "r²SCAN+rVV10", "program": "our DFT code", "energy_above_hull_meV_per_atom": 66, "magnetic_order": "none"}, "notes_on_the_results": {"notes": ["Part of Sn 5p lies far down, among the s bands, which pull its lower mark down to −10.6 eV, and can pull its centre too, which comes out at −5.09 eV, so neither is given as a value.", "The highest energy at which Ba 5p holds most of the states is −13.53 eV, and the next band begins 1.05 eV above that.", "The remaining notes are on the crystal's structure and ground state.", "At its size, the gap in r²SCAN+rVV10 is typically 20 to 40% too narrow, by our tests, and can be under half the real one."]}, "run_times": {"this_property": ["Our DFT code, r²SCAN+rVV10 single point with density of states, 2 runs (8 atoms, 5×5×5 k-mesh, 11×11×11 k-mesh for the density of states): 19 s each on 16 vCPUs (AMD EPYC).", "Of these, the runs added for the analysis of the shells (methods run: r²SCAN+rVV10) used 5.1 vCPU-minutes.", "Of these, the runs added for the analysis of the band edges (methods run: r²SCAN+rVV10) used 5.1 vCPU-minutes.", "A calculation may also rest on runs that weren't added for it."]}}